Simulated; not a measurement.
{"formula": "PdTe2", "space_group": "P-3m1", "property": "pair of antisites", "of": {"defect": "Pd and Te on each other's sites", "charge": 0}, "method": {"name": "r²SCAN+rVV10 supercell, relaxed in a fixed cell", "program": "dft", "known_error": "It wasn't checked against measurement; in seven tests a larger cell changed it by up to 0.34 eV, and may change it by more where the two atoms aren't neighbours or leave their sites."}, "notes": ["Two nearby atoms of unlike elements, from among Pd and Te, were exchanged in a supercell of 54 atoms that repeats every 12.2 Å, and all atoms were relaxed in the fixed cell.", "The values leave out spin–orbit coupling."], "values": {"energy_to_exchange_two_nearby_atoms_eV": 1.72}, "structure": {"cell": {"a": 4.052, "c": 5.161}, "sites": [["Pd", "1a", 0, 0, 0], ["Te", "2d", "1/3", "2/3", 0.2658]], "relaxed_in": "r²SCAN+rVV10", "starting_structure": "a measured one from the Crystallography Open Database"}, "ground_state": {"method": "r²SCAN+rVV10", "program": "dft", "energy_above_hull_meV_per_atom": 0, "magnetic_order": "none"}, "notes_on_the_results": {"notes": ["The pair is Pd–Te (2.71 Å), whose exchange takes 1.72 eV.", "The mean distance to the atoms that were nearest to each site goes from 2.71 to 2.97 Å with Te on Pd's site (5 Te and 1 Pd, which end at 2.60 to 3.34 Å) and from 2.71 to 2.81 Å with Pd on Te's site (1 Te and 2 Pd, which end at 2.60 to 2.91 Å). The distances that shorten by 0.4 Å or more, to under 3.6 Å, are 1 Pd–Te from 3.36 to 2.74 Å and 2 Pd–Te from 3.36 to 2.86 Å.", "A learned potential (PET-OMat) gave DFT its first guess, and found no other low minimum by pushing the atoms around this pair, leaving aside any in which it goes back."]}, "run_times": {"this_property": ["The learned potential PET-OMat, relaxations of a supercell with an antisite pair (54 atoms, 1 defect position): 21 s on 16 vCPUs (AMD EPYC).", "r²SCAN+rVV10 relaxation in a fixed cell, 2 runs (54 atoms, 16 k-points, 5 steps): 81 to 96 s each on 16 vCPUs (AMD EPYC).", "r²SCAN+rVV10 single point, 3 runs (54 atoms): from 81 s (16 k-points, spin-polarised) to 3.3 min (5×5×5 k-mesh) on 16 vCPUs (AMD EPYC), summing to 6.2 min.", "r²SCAN+rVV10 single point, 2 runs (3 atoms): 6 s (288 k-points) and 11 s (2,250 k-points) on 4 vCPUs (AMD EPYC).", "Together these used 2.5 vCPU-hours.", "Its runs, timed or not, include those on the perfect crystal."]}}